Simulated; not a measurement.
{"formula": "Mg2NiAu4", "space_group": "I4/mmm", "property": "optical response and colour of a metal", "method": {"name": "r²SCAN", "program": "dft", "known_error": "In our tests on 21 metals, its reflectance near 633 nm missed the measured one by 4 percentage points in the median, but by 19 to 28 in copper, TiN and AuAl₂, and in an earlier test by 38 in VN."}, "notes": ["The spectrum is that of independent particles, without local fields or spin–orbit coupling. The free electrons' damping isn't calculated, but taken as 0.1 eV. The transitions between bands are smeared by 0.1 eV, and their lifetimes, which would smooth peaks and dips, are left out.", "A reflectance is a flat surface's at normal incidence, and the colour is that of its mirror reflection in daylight. They and ε are means over polarisations. The film is free-standing and has that mean ε, and the sunlight is AM1.5G. The sphere is far smaller than the wavelength, and a value for a range is a mean over photon energy. The dip is the lowest clear local minimum from 390 to 750 nm, and its place is only rough.", "r²SCAN puts the filled d bands of Au too high, so any transitions from them begin too low, in a true metal by some tenths of an eV.", "The lowest plasmon is taken as the first energy at which ε₁ rises through zero with an ε₂ under 2, or under 5 if that zero is sharp. The strongest peak of energy loss can lie far higher. Over 8 eV ε₁ often grazes zero, so the plasmon can be many eV wide, and another zero could have counted. Its energy hasn't been tested against measurement."], "values": {"unscreened_plasma_energy_of_free_electrons_eV": 4.08, "least_unscreened_plasma_energy_over_polarisations_eV": 3.45, "polarisation_of_plasmon_and_onset": "across c", "lowest_plasmon_eV": 8.73, "interband_onset_eV": null, "reflectance_percent": {"450 nm": 69, "550 nm": 70, "633 nm": 66, "650 nm": 66}, "permittivity_at_633_nm": {"ε1": -11, "ε2": 27}, "dip_in_reflectance": {"wavelength_nm": 720, "reflectance_percent": 64}, "interband_ε2": {"0.5 eV": 62, "0.75 eV": 86, "1 eV": 62, "1.25 eV": 37, "1.5 eV": 30, "2 eV": 26, "3 eV": 7.5, "5 eV": 4.4}, "plasmonic_quality_−ε1/ε2_at_633_nm": 0.4, "colour_CIELAB": {"L*": 87, "a*": -2, "b*": 0, "C*": 2}, "sunlight_absorbed_by_an_opaque_piece_percent": 31, "daylight_through_a_10_nm_film_percent": 18, "width_of_hyperbolic_range_eV": 0.0, "absorption_of_a_small_sphere_in_water_um2_per_um3": {"400 to 700 nm": 16, "700 to 1350 nm": 3.9}, "mean_interband_ε2_from_800_to_2500_nm": 55}, "structure": {"cell": {"a": 5.576, "c": 7.798}, "sites": [["Mg", "4c", 0, 0.5, 0], ["Ni", "2a", 0, 0, 0], ["Au", "8f", 0.25, 0.25, 0.25]], "relaxed_in": "r²SCAN", "starting_structure": "a calculated one from the Alexandria database"}, "ground_state": {"method": "r²SCAN", "program": "dft", "energy_above_hull_meV_per_atom": 72, "magnetic_order": "none"}, "notes_on_the_results": {"notes": ["The free electrons' plasma energy is 4.08 eV (4.4 across c and 3.5 along c). The plasmon is given for light polarised across c, where the crystal conducts best. With the transitions between bands, the lowest plasmon lies at 8.73 eV, where that polarisation's ε₁ rises through zero and ε₂, with the free electrons' part, is 1.9.", "Up to 8 eV, the mean ε₂ of the transitions between bands has a local peak of 88 at 0.8 eV. For light polarised across c, the ε₂ of the transitions between bands is already over 1 at 0.3 eV, the lowest energy that is looked at, so no onset is given. A clear window, in which it stays under 1 just above the plasmon, is looked for only where the plasmon lies under 5 eV.", "The absorption of a small sphere of it in water has no strong, clear peak between 0.5 and 5 eV, but rises to 102 μm² per μm³ by 5 eV. The sphere's plasmon needs ε₁ near −3.5 and a small ε₂.", "From 7.25 eV to 8 eV, the highest that is looked at, ε₁ is negative for one polarisation and positive for another, and that is the widest of several such stretches. But to count as hyperbolic it has to be larger in size than ε₂ in both, and no such range is 0.05 eV wide. Within that stretch it comes nearest at 7.99 eV, where ε is −0.32 + 2.1i across c and 0.08 + 2.8i along c."]}, "run_times": {"this_property": ["r²SCAN single point with independent-particle optics (7 atoms, 8×8×8 k-mesh, 101 bands, k·p interpolation between the k-points): 67 s on 4 vCPUs (AMD EPYC)."]}}